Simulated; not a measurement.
{"series": "Permittivity and gap: Ruddlesden–Popper Srₙ₊₁ZrₙO₃ₙ₊₁, stress-free", "what_changes": "n", "about": "These values are gathered from the members' own records, and the series may have further members that aren't given here. A pair of members is compared in the methods that have both. The methods disagree on it if two put it in opposite orders, each by more than any stated margin, and it's otherwise too close to tell if one is within that margin. Signs are counted likewise. A percentage is null where the mean size is within the margin. Agreement between methods doesn't show that they're right.", "quantities": [{"quantity": "1000 over the mean static permittivity", "methods_and_checks": ["DFT in VASP at 0 K, in small ordered cells, from structures that the learned potential PET-MAD proposed. Each functional has its own relaxations. A ferroelectric cell's permittivity is that of one frozen domain. So a dopant or strain that makes it more polar can lower it here, and yet raise it at room temperature, by bringing the Curie point nearer. No such permittivity has a check against measurements. Of the checks against measurements that bear on such cells, r²SCAN+rVV10 passed 2 and missed none, as the members' records say."], "members": [{"member": "1", "r²SCAN+rVV10": 46.1, "PBEsol": 42.9, "LDA": 46.2}, {"member": "2", "note": "By formal charges, its ions' shifts give a polarisation in µC/cm² of 5.4 in r²SCAN+rVV10, 6.7 in PBEsol and 7 in the LDA.", "r²SCAN+rVV10": 37.4, "PBEsol": 35.6, "LDA": 39.1}, {"member": "3", "note": "Its own record lists a doubt.", "r²SCAN+rVV10": 34.9, "PBEsol": 33.1, "LDA": 36.9}, {"member": "4", "note": "By formal charges, its ions' shifts give a polarisation in µC/cm² of 3.1 in r²SCAN+rVV10, 3.8 in PBEsol and 4 in the LDA. Its own record lists a doubt.", "r²SCAN+rVV10": 34.4, "PBEsol": 32.4, "LDA": 35.9}, {"member": "∞, the perovskite", "r²SCAN+rVV10": 29.1, "PBEsol": 26.8, "LDA": 30.5}], "agreement": {"margin": 0.5, "all methods": {"on_each_member's_sign": {"agree": 5, "disagree": 0}, "on_each_pair's_order": {"agree": 9, "disagree": 0, "too_close_to_tell": 1}}, "PBEsol against r²SCAN+rVV10": {"on_each_member's_sign": {"agree": 5, "disagree": 0}, "on_each_pair's_order": {"agree": 9, "disagree": 0, "too_close_to_tell": 1}, "mean_difference": -2.22, "mean_absolute_difference_as_percent_of_the_mean_size": 6.1, "mean_absolute_difference_in_changes_between_members_as_percent_of_their_mean_size": 8.9}, "LDA against r²SCAN+rVV10": {"on_each_member's_sign": {"agree": 5, "disagree": 0}, "on_each_pair's_order": {"agree": 9, "disagree": 0, "too_close_to_tell": 1}, "mean_difference": 1.34, "mean_absolute_difference_as_percent_of_the_mean_size": 3.7, "mean_absolute_difference_in_changes_between_members_as_percent_of_their_mean_size": 11.1}}}, {"quantity": "the permittivity between fields of ±1 MV/cm along the most polarisable axis", "methods_and_checks": ["DFT in VASP at 0 K, in small ordered cells, from structures that the learned potential PET-MAD proposed. Each functional has its own relaxations. For such cells it has no check against measurements."], "members": [{"member": "1", "r²SCAN+rVV10": 25.1, "PBEsol": 27.2, "LDA": 25.2}, {"member": "2", "r²SCAN+rVV10": 30.9, "PBEsol": 32.4, "LDA": 29.1}, {"member": "3", "note": "Its own record lists a doubt.", "r²SCAN+rVV10": 32.5, "PBEsol": 34.2, "LDA": 30.3}, {"member": "4", "note": "Its own record lists a doubt.", "r²SCAN+rVV10": 32.0, "PBEsol": 34.1, "LDA": 30.3}, {"member": "∞, the perovskite", "r²SCAN+rVV10": 35.9, "PBEsol": 39.4, "LDA": 35.1}], "agreement": {"margin": 1.1, "all methods": {"on_each_member's_sign": {"agree": 5, "disagree": 0}, "on_each_pair's_order": {"agree": 8, "disagree": 0, "too_close_to_tell": 2}}, "PBEsol against r²SCAN+rVV10": {"on_each_member's_sign": {"agree": 5, "disagree": 0}, "on_each_pair's_order": {"agree": 8, "disagree": 0, "too_close_to_tell": 2}, "mean_difference": 2.18, "mean_absolute_difference_as_percent_of_the_mean_size": 7.0, "mean_absolute_difference_in_changes_between_members_as_percent_of_their_mean_size": 19.0}, "LDA against r²SCAN+rVV10": {"on_each_member's_sign": {"agree": 5, "disagree": 0}, "on_each_pair's_order": {"agree": 8, "disagree": 0, "too_close_to_tell": 2}, "mean_difference": -1.28, "mean_absolute_difference_as_percent_of_the_mean_size": 4.2, "mean_absolute_difference_in_changes_between_members_as_percent_of_their_mean_size": 24.1}}}, {"quantity": "the gap, in eV", "methods_and_checks": ["DFT in VASP at 0 K, in small ordered cells, from structures that the learned potential PET-MAD proposed. Each functional has its own relaxations, but for the hybrids and any G₀W₀, which are on the r²SCAN+rVV10 structures. Of the checks against measurements that bear on such cells, HSE06 passed 1 and missed none, as the members' records say."], "members": [{"member": "1", "r²SCAN+rVV10": 3.9, "PBEsol": 3.31, "LDA": 3.29, "HSE06": 4.95, "dielectric-dependent hybrid": 5.59}, {"member": "2", "r²SCAN+rVV10": 4.34, "PBEsol": 3.78, "LDA": 3.8, "HSE06": 5.4, "dielectric-dependent hybrid": 5.96}, {"member": "3", "note": "Its own record lists a doubt.", "r²SCAN+rVV10": 4.3, "PBEsol": 3.75, "LDA": 3.79, "HSE06": 5.36, "dielectric-dependent hybrid": 5.88}, {"member": "4", "note": "Its own record lists a doubt.", "r²SCAN+rVV10": 4.29, "PBEsol": 3.75, "LDA": 3.79, "HSE06": 5.36, "dielectric-dependent hybrid": 5.84}, {"member": "∞, the perovskite", "r²SCAN+rVV10": 4.3, "PBEsol": 3.76, "LDA": 3.8, "HSE06": 5.35, "dielectric-dependent hybrid": 5.77}], "agreement": {"margin": 0.02, "all methods": {"on_each_member's_sign": {"agree": 5, "disagree": 0}, "on_each_pair's_order": {"agree": 4, "disagree": 0, "too_close_to_tell": 6}}, "PBEsol against r²SCAN+rVV10": {"on_each_member's_sign": {"agree": 5, "disagree": 0}, "on_each_pair's_order": {"agree": 6, "disagree": 0, "too_close_to_tell": 4}, "mean_difference": -0.556, "mean_absolute_difference_as_percent_of_the_mean_size": 13.2, "mean_absolute_difference_in_changes_between_members_as_percent_of_their_mean_size": 13.5}, "LDA against r²SCAN+rVV10": {"on_each_member's_sign": {"agree": 5, "disagree": 0}, "on_each_pair's_order": {"agree": 4, "disagree": 0, "too_close_to_tell": 6}, "mean_difference": -0.532, "mean_absolute_difference_as_percent_of_the_mean_size": 12.6, "mean_absolute_difference_in_changes_between_members_as_percent_of_their_mean_size": 29.2}, "HSE06 against r²SCAN+rVV10": {"on_each_member's_sign": {"agree": 5, "disagree": 0}, "on_each_pair's_order": {"agree": 7, "disagree": 0, "too_close_to_tell": 3}, "mean_difference": 1.06, "mean_absolute_difference_as_percent_of_the_mean_size": 25.0, "mean_absolute_difference_in_changes_between_members_as_percent_of_their_mean_size": 5.6}, "dielectric-dependent hybrid against r²SCAN+rVV10": {"on_each_member's_sign": {"agree": 5, "disagree": 0}, "on_each_pair's_order": {"agree": 7, "disagree": 0, "too_close_to_tell": 3}, "mean_difference": 1.58, "mean_absolute_difference_as_percent_of_the_mean_size": 37.4, "mean_absolute_difference_in_changes_between_members_as_percent_of_their_mean_size": 57.3}}}]}